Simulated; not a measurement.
{"formula": "Ag2V4O11", "space_group": "C2/m", "property": "point defect", "of": {"defect": "C on O's site", "site": ["O", "4i", 0.3187, 0, 0.3584]}, "method": {"name": "HSE06 supercell at one k-point, with the atoms held where r²SCAN left them after a search in PBEsol, and corrected for its size", "program": "VASP 6.6.1, with our DFT code for the band gap and the permittivities, and pydefect 0.10.1 for the correction"}, "notes": ["The remaining notes are on the crystal's structure and ground state.", "r²SCAN puts Cu's and Ag's filled d levels too high, so such a compound's gap is typically 0.8 to 1.5 eV too narrow, and can close."], "caution": "Some of these results are doubtful; see the notes after them.", "structure": {"cell": {"a": 15.271, "b": 3.542, "c": 9.449, "beta": 127.24}, "sites": [["Ag", "4i", 0.1172, 0, 0.7261], ["V", "4i", 0.1461, 0, 0.15], ["V", "4i", 0.3663, 0, 0.5776], ["O", "2a", 0, 0, 0], ["O", "4i", 0.1652, 0, 0.4092], ["O", "4i", 0.1782, 0, 0.0172], ["O", "4i", 0.3187, 0, 0.3584], ["O", "4i", 0.3465, 0, 0.7819], ["O", "4i", 0.5005, 0, 0.3119]], "relaxed_in": "r²SCAN", "starting_structure": "a measured one from the Crystallography Open Database"}, "values": {"host_band_gap_eV": 1.9, "stable_charges": null, "transition_levels": [{"charges": "+4/+3", "above_valence_band_eV": 0.89, "below_conduction_band_eV": 1.01}, {"charges": "+3/+2", "above_valence_band_eV": null, "below_conduction_band_eV": null}, {"charges": "+2/+1", "above_valence_band_eV": null, "below_conduction_band_eV": null}, {"charges": "+1/0", "above_valence_band_eV": null, "below_conduction_band_eV": null}]}, "ground_state": {"method": "r²SCAN", "program": "our DFT code", "energy_above_hull_meV_per_atom": 4, "magnetic_order": "none"}, "notes_on_the_results": {"notes": ["Charges from +4 to −2 were calculated, in a supercell of 102 atoms whose images lie 10.1 Å apart. There, at one mean-value k-point, away from Γ, VASP relaxed 23 defect structures with PBEsol, and then, with r²SCAN, the best at each charge that the defect held. A relaxation stops, often at its first step in the second functional, once it is predicted to gain under 4 meV more in the first or 8 meV in the second, and that gain is counted. One that runs out of steps may have up to 50 meV left. The size correction (after Kumagai and Oba) uses a static permittivity of 10 to 51 by axis. Of three sites it is on the one that is lowest at a charge of −2, by 0.12 and 1.00 eV in PBEsol. Its other charges were started only there, and on another site its levels may differ. Of the six sites that O has, only three were calculated.", "VASP then ran HSE06 on three of the defect's structures and on the perfect cell, with the atoms held. Those are the states that were stable in r²SCAN or might become so, and the hybrid hasn't tested any other charge. The valence-band top is the perfect cell's highest level, moved by r²SCAN's step from its k-point to the true top, and the gap of 1.9 eV is HSE06's by our DFT code.", "As the Fermi level rises through the gap, the defect's charge seems to go from +4 to +3, then +2, then +1, then 0. (+4/+3) lies 0.89 eV above the valence-band top and 1.01 eV below the conduction-band bottom. (+3/+2) isn't settled: at a charge of +2, a further electron may well be held like the one before it, but this method can't show by how much. (+2/+1) isn't settled: at a charge of +2, a further electron may well be held like the one before it, but this method can't show by how much. (+1/0) isn't settled: at a charge of +1, a further electron may well be held like the one before it, but this method can't show by how much. It isn't known whether the defect can turn negative.", "Counting from the valence-band top, the study from r²SCAN's energies, in the same gap, has (+4/+3) at 1.09 eV; (+3/+2) not settled; (+2/+1) not settled; (+1/0) not settled. Not all of that study's levels are settled.", "At a charge of +3, with one unpaired electron and 81% of the atoms' spin on one V, it has 1 O at 1.19 Å, where O had 1 V at 1.73 Å (of which 1 V is now 3.34 Å away), and lies 1.1 Å off the site, and one O atom has moved 0.8 Å towards the defect's site. At a charge of +4, it has 1 O at 1.18 Å, where O had 1 V at 1.73 Å (of which 1 V is now 2.95 Å away), and lies 1.1 Å off the site, and one O atom has moved 1.0 Å towards the defect's site.", "In HSE06 some of the charge is in a band at a charge of +2, so that state is left out.", "At a charge of +3, HSE06 leaves a force of 2.2 eV/Å, net of any in the perfect cell, on an atom, so that state might gain up to some tenths of an eV by relaxing.", "These further numbers aren't settled. A state at a charge of +2 isn't counted, since some of the charge is in a band. If it is counted, then by HSE06's own states, at +4, +3 and +2, (+3/+2) lies 0.28 eV below the conduction-band bottom. The energy of so spread an electron depends on the cell. At its one k-point, the perfect crystal's lowest empty level lies 0.00 eV above the conduction-band bottom, and the electron gains up to 0.11 eV by exchange with itself.", "No charge more positive than +4 was calculated, though it may reach one, so a level may be missing. Only the nearest neighbours are listed, so longer bonds may be left out."], "on_the_method": {"known_error": "Only two deep acceptors' levels were checked, which were 0.06 and 0.13 eV deeper than measured."}}, "run_times": {"this_property": ["Our DFT code, r²SCAN single point (17 atoms, 48 k-points): 9 s on 4 vCPUs (AMD EPYC).", "Our DFT code, HSE06 single point with band energies (17 atoms, 81 k-points, bands at 8 k-points): 3.9 min on 16 vCPUs (AMD EPYC).", "Our DFT code, r²SCAN single point with band energies (17 atoms, 108 k-points, bands at 4 k-points): 21 s on 4 vCPUs (AMD EPYC).", "Our DFT code, r²SCAN DFPT Γ-point phonons, permittivity and Born charges with their ground state (17 atoms, 120 k-points, further k-points of its own for the field's response): 73 s on 16 vCPUs (AMD EPYC).", "pydefect, finite-size charge corrections, 28 runs: 2 to 4 s each on 4 vCPUs, summing to 84 s.", "Its runs, timed or not, include those on the perfect crystal, and the semilocal search for the defect's structures."]}}